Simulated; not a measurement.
{"material": "Ni₃Sn₄ on CdS(10-10)", "family": "metallic compounds on III–V and II–VI semiconductors", "design": {"semiconductor": "CdS", "face": "(10-10)", "contact": "Ni3Sn4"}, "name": "Ni₃Sn₄ on CdS(10-10)", "semiconductor": "CdS", "semiconductor_face": "(10-10)", "contact": "Ni3Sn4", "contact_structure": "relaxed from COD 2106093", "contact_space_group": "C2/m", "spin": "none, so any magnetic order is left out", "terminating_element": null, "segregated_element": null, "method": "Periodic cells of alternating semiconductor and contact, each with two interfaces and its own orientation of the contact, which takes the strain. The learned potential PET-MAD chose each cell's endings and arrangement. Our DFT code then relaxed all but the semiconductor's middle in r²SCAN (PAW, 480 eV). A barrier joins r²SCAN's Fermi level to the bulk's HSE06 band edges through the electrostatic potential in that middle, with spin–orbit coupling in the valence edge. It and the interface energy are means of the cell's two interfaces. The interface energy is against the bulk semiconductor and the strained contact, whose strain energy is the learned potential's, at the chemical potentials given, which are in the middle of any range that is left free, and against the pure element for any added atoms. That with no reservoir has each cell at the potentials that favour it least, of those that the two crystals allow. A relaxation has settled once its forces are under 0.12 eV/Å and the next step promises under 0.03 eV, or once they are under 0.35 eV/Å and two steps have gained under 0.03 eV.", "check_against_measurements": {"summary": "This method failed its comparison with measurements on such contacts. Against 47 published barriers of cleanly laid contacts on III–V crystals, nearly all pure metals and two on an antimony-covered face, it was 0.30 eV off (root mean square), and 0.19 eV too low on average. The difference between two contacts on one crystal was 0.22 eV off, which is worse than the 0.17 eV of predicting none, though the difference between two semiconductors under one metal did beat that. These compounds, the ordered alloys and interface energies are unchecked. So these values are this method's, and aren't known to be a real contact's.", "properties": {}}, "notes": ["every interface is clean and at 0 K; the search lets the outer 3 to 4 Å of each crystal mix, which for a reactive metal can take up most or all of the contact, as that may be only 11 Å thick", "the search is short and can miss the lowest arrangement, and the barriers have no image lowering or band bending", "the k-mesh is shifted to leave out the zone's centre, so states at a band's very edge aren't sampled; a negative barrier means that the Fermi level lies in the band, and its size is rough", "VASP supplied the band edges' small steps from the k-mesh to the true extrema, and the spin–orbit shift", "the comparison with measurements above has no II–VI crystal; in a separate one, electron barriers on ZnS, ZnTe and CdTe were nearly 0.4 eV too low"], "electron_barrier_eV": 0.45, "hole_barrier_eV": 1.72, "hse06_band_gap_eV": 2.16, "interface_energy_J_per_m2": 0.82, "interface_energy_with_no_reservoir_J_per_m2": 0.92, "values_are": "means over the cells", "cells_without_a_result": 0, "barrier_standard_error_eV": 0.08, "barrier_standard_error_is": "from the 0.14 eV by which such a contact's cells usually scatter", "chemical_potentials_against_the_elements_eV": {"Cd": -0.81, "S": -0.81, "Ni": -0.29, "Sn": -0.21}, "cells": [{"contact_face": "(111)", "contact_strains_percent": [5.6, -5.2], "area_angstrom2": 84.8, "formula": "Cd42Ni27S42Sn40", "electron_barrier_eV": 0.44, "hole_barrier_eV": 1.72, "interface_energy_J_per_m2": 0.72, "k_mesh": [4, 2, 1], "largest_force_eV_per_angstrom": 0.058, "relaxation_settled": true, "thickest_mixed_layer_angstrom": 0.0, "contact_atoms": 67, "contact_atoms_over_3.6_angstrom_from_the_semiconductors": 50, "structure_from_the_learned_potential": {"lattice_angstrom": [[0.0, 6.778, 0.0], [-12.511, 0.0, 0.0], [1.249, -2.094, 39.987]], "species": ["Sn", "Sn", "Sn", "Sn", "Ni", "Ni", "Ni", "Ni", "Sn", "Sn", "Ni", "Ni", "Sn", "Sn", "Sn", "Sn", "Sn", "Sn", "Ni", "Cd", "Cd", "S", "S", "Cd", "S", "S", "Cd", "S", "S", "Cd", "Cd", "Cd", "S", "S", "Cd", "S", "Cd", "Cd", "S", "Cd", "S", "Cd", "S", "Cd", "S", "Cd", "S", "Cd", "S", "Cd", "S", "Cd", "S", "Cd", "S", "Cd", "S", "Cd", "S", "Cd", "S", "Cd", "S", "Cd", "S", "Cd", "S", "Cd", "S", "Cd", "S", "Cd", "S", "Cd", "S", "Cd", "S", "Cd", "S", "Cd", "S", "Cd", "S", "Cd", "S", "Cd", "S", "Cd", "S", "S", "Cd", "Cd", "S", "S", "Cd", "Cd", "S", "Cd", "S", "S", "S", "Cd", "Cd", "Sn", "Sn", "Sn", "Sn", "Sn", "Ni", "Ni", "Sn", "Sn", "Sn", "Ni", "Ni", "Ni", "Ni", "Sn", "Sn", "Ni", "Ni", "Sn", "Sn", "Sn", "Sn", "Sn", "Sn", "Ni", "Ni", "Ni", "Ni", "Sn", "Sn", "Sn", "Sn", "Ni", "Ni", "Sn", "Sn", "Sn", "Sn", "Ni", "Ni", "Ni", "Ni", "Sn", "Sn", "Sn", "Sn", "Ni", "Ni"], "cartesian_positions_angstrom": [[-5.853, 6.501, -17.129], [-12.123, 6.49, -17.005], [-9.196, 0.823, -16.811], [-2.956, 0.841, -16.788], [-3.888, 5.219, -15.875], [-10.071, 5.24, -15.815], [-12.42, 4.207, -15.591], [-6.176, 4.155, -15.365], [-7.113, 1.916, -14.646], [-0.934, 1.966, -14.44], [-9.269, 0.696, -14.244], [-3.147, 0.735, -14.226], [-5.386, 6.355, -14.119], [-10.414, 2.988, -14.2], [-1.955, 5.298, -14.167], [-4.145, 3.088, -14.057], [-8.167, 5.159, -14.066], [-11.479, 6.323, -13.891], [0.013, 4.043, -13.172], [-8.399, 0.316, -11.72], [-4.036, 0.05, -11.654], [-4.166, 4.104, -11.579], [-8.356, 4.315, -11.518], [-12.464, 6.639, -10.981], [-0.03, 4.108, -11.026], [-6.234, 0.818, -10.407], [-6.285, 3.372, -10.346], [-2.132, 0.754, -10.163], [-10.337, 0.86, -10.134], [-10.29, 3.406, -10.123], [-2.253, 3.298, -10.117], [-6.27, 0.003, -7.976], [-6.254, 4.214, -7.935], [-2.129, 4.188, -7.758], [-10.367, 0.008, -7.716], [-10.393, 4.236, -7.738], [-2.137, 6.738, -7.713], [-8.274, 3.401, -6.607], [-8.261, 0.844, -6.62], [-4.245, 3.377, -6.599], [-4.246, 0.82, -6.634], [-12.512, 3.381, -6.606], [-12.517, 0.822, -6.629], [-4.17, 0.003, -4.214], [-4.17, 4.226, -4.214], [-12.511, 0.003, -4.214], [-12.511, 4.226, -4.214], [-8.341, 0.003, -4.214], [-8.341, 4.226, -4.214], [-6.256, 3.392, -3.01], [-6.256, 0.837, -3.01], [-2.085, 3.392, -3.01], [-2.085, 0.837, -3.01], [-10.426, 3.392, -3.01], [-10.426, 0.837, -3.01], [-2.085, 0.003, -0.602], [-2.085, 4.226, -0.602], [-10.426, 0.003, -0.602], [-10.426, 4.226, -0.602], [-6.256, 0.003, -0.602], [-6.256, 4.226, -0.602], [-4.17, 3.392, 0.602], [-4.17, 0.837, 0.602], [-12.511, 3.392, 0.602], [-12.511, 0.837, 0.602], [-8.341, 3.392, 0.602], [-8.341, 0.837, 0.602], [-12.511, 0.003, 3.01], [-12.511, 4.226, 3.01], [-8.341, 0.003, 3.01], [-8.341, 4.226, 3.01], [-4.17, 0.003, 3.01], [-4.17, 4.226, 3.01], [-2.085, 3.392, 4.214], [-2.085, 0.837, 4.214], [-10.426, 3.392, 4.214], [-10.426, 0.837, 4.214], [-6.256, 3.392, 4.214], [-6.256, 0.837, 4.214], [-10.445, 0.018, 6.631], [-10.39, 4.23, 6.633], [-6.307, -0.01, 6.596], [-6.306, 4.218, 6.609], [-2.034, 0.016, 6.612], [-2.064, 4.236, 6.609], [-4.187, 3.382, 7.698], [-4.18, 0.835, 7.717], [-12.485, 3.406, 7.786], [-8.353, 0.812, 7.87], [0.002, 0.854, 7.905], [-8.337, 3.373, 7.886], [-4.168, 6.761, 10.068], [-4.244, 4.208, 10.101], [-0.007, 4.319, 10.189], [-8.31, 6.695, 10.244], [-0.077, 0.11, 10.363], [-8.27, 4.143, 10.326], [-2.121, 3.42, 11.211], [-10.364, 0.899, 11.456], [-6.196, 0.728, 11.45], [-2.26, 0.899, 11.468], [-10.493, 3.576, 11.527], [-6.134, 3.416, 11.659], [-2.701, 5.203, 13.599], [-6.129, 6.22, 13.748], [-8.963, 5.126, 13.765], [-10.148, 1.54, 14.04], [-12.334, 6.102, 14.036], [-4.951, 3.954, 13.996], [-11.118, 3.893, 14.132], [-3.738, 1.708, 14.094], [-0.811, 2.712, 14.45], [-7.201, 2.781, 14.463], [-8.05, 0.469, 15.182], [-1.784, 0.445, 15.31], [-4.131, 6.209, 15.479], [-10.347, 6.178, 15.704], [-5.002, 3.833, 16.553], [-11.25, 3.806, 16.682], [-7.248, 2.623, 17.012], [-0.993, 2.598, 17.031], [-2.083, 4.93, 16.792], [-6.152, 0.3, 16.958], [0.111, 0.28, 17.072], [-8.349, 4.952, 16.849], [-3.257, 1.419, 17.298], [-9.485, 1.403, 17.336], [-4.148, 5.846, 18.145], [-10.402, 5.846, 18.288], [-6.45, 4.814, 18.565], [-0.207, 4.813, 18.621], [-7.363, 2.475, 19.567], [-1.1, 2.47, 19.585], [-4.453, 3.606, 19.767], [-10.719, 3.608, 19.873], [-9.605, 1.271, 19.934], [-3.365, 1.276, 19.881], [-8.495, 5.721, 19.979], [-2.262, 5.73, 19.94], [-5.6, 0.072, 20.179], [-11.853, 0.077, 20.29], [-6.504, 4.515, 21.161], [-0.262, 4.544, 21.219], [-8.804, 3.486, 21.575], [-2.565, 3.489, 21.523], [-9.693, 1.127, 22.514], [-3.47, 1.137, 22.492], [-6.782, 2.271, 22.751], [-0.582, 2.27, 22.758], [-11.968, 6.72, 22.886], [-5.715, 6.728, 22.75]]}, "structure_relaxed_in_r2scan": {"lattice_angstrom": [[0.0, 6.778, 0.0], [-12.511, 0.0, 0.0], [1.255, -2.141, 40.013]], "species": ["Sn", "Sn", "Sn", "Sn", "Ni", "Ni", "Ni", "Ni", "Sn", "Sn", "Ni", "Ni", "Sn", "Sn", "Sn", "Sn", "Sn", "Sn", "Ni", "Cd", "Cd", "S", "S", "Cd", "S", "S", "Cd", "S", "S", "Cd", "Cd", "Cd", "S", "S", "Cd", "S", "Cd", "Cd", "S", "Cd", "S", "Cd", "S", "Cd", "S", "Cd", "S", "Cd", "S", "Cd", "S", "Cd", "S", "Cd", "S", "Cd", "S", "Cd", "S", "Cd", "S", "Cd", "S", "Cd", "S", "Cd", "S", "Cd", "S", "Cd", "S", "Cd", "S", "Cd", "S", "Cd", "S", "Cd", "S", "Cd", "S", "Cd", "S", "Cd", "S", "Cd", "S", "Cd", "S", "S", "Cd", "Cd", "S", "S", "Cd", "Cd", "S", "Cd", "S", "S", "S", "Cd", "Cd", "Sn", "Sn", "Sn", "Sn", "Sn", "Ni", "Ni", "Sn", "Sn", "Sn", "Ni", "Ni", "Ni", "Ni", "Sn", "Sn", "Ni", "Ni", "Sn", "Sn", "Sn", "Sn", "Sn", "Sn", "Ni", "Ni", "Ni", "Ni", "Sn", "Sn", "Sn", "Sn", "Ni", "Ni", "Sn", "Sn", "Sn", "Sn", "Ni", "Ni", "Ni", "Ni", "Sn", "Sn", "Sn", "Sn", "Ni", "Ni"], "cartesian_positions_angstrom": [[-5.859, 6.511, -17.133], [-12.132, 6.51, -16.996], [-9.189, 0.836, -16.814], [-2.963, 0.87, -16.792], [-3.889, 5.243, -15.888], [-10.064, 5.248, -15.805], [-12.417, 4.224, -15.563], [-6.17, 4.172, -15.402], [-7.11, 1.954, -14.61], [-0.921, 1.975, -14.41], [-9.252, 0.702, -14.248], [-3.143, 0.764, -14.235], [-5.394, 6.393, -14.146], [-10.432, 2.983, -14.144], [-1.969, 5.31, -14.14], [-4.151, 3.112, -14.075], [-8.162, 5.15, -14.066], [-11.478, 6.35, -13.91], [0.009, 4.074, -13.138], [-8.414, 0.321, -11.723], [-4.008, 0.038, -11.669], [-4.182, 4.095, -11.576], [-8.368, 4.328, -11.471], [-12.451, 6.622, -11.061], [-0.028, 4.094, -10.982], [-6.223, 0.797, -10.404], [-6.302, 3.352, -10.359], [-2.105, 0.739, -10.164], [-10.351, 0.85, -10.124], [-10.285, 3.395, -10.114], [-2.259, 3.279, -10.144], [-6.27, -0.011, -7.989], [-6.253, 4.203, -7.928], [-2.138, 4.178, -7.76], [-10.37, -0.004, -7.732], [-10.395, 4.23, -7.714], [-2.132, 6.724, -7.736], [-8.274, 3.389, -6.614], [-8.262, 0.837, -6.616], [-4.244, 3.364, -6.606], [-4.241, 0.811, -6.632], [-12.522, 3.368, -6.619], [-12.519, 0.815, -6.62], [-4.17, 0.003, -4.214], [-4.17, 4.226, -4.214], [-12.511, 0.003, -4.214], [-12.511, 4.226, -4.214], [-8.341, 0.003, -4.214], [-8.341, 4.226, -4.214], [-6.256, 3.392, -3.01], [-6.256, 0.837, -3.01], [-2.085, 3.392, -3.01], [-2.085, 0.837, -3.01], [-10.426, 3.392, -3.01], [-10.426, 0.837, -3.01], [-2.085, 0.003, -0.602], [-2.085, 4.226, -0.602], [-10.426, 0.003, -0.602], [-10.426, 4.226, -0.602], [-6.256, 0.003, -0.602], [-6.256, 4.226, -0.602], [-4.17, 3.392, 0.602], [-4.17, 0.837, 0.602], [-12.511, 3.392, 0.602], [-12.511, 0.837, 0.602], [-8.341, 3.392, 0.602], [-8.341, 0.837, 0.602], [-12.511, 0.003, 3.01], [-12.511, 4.226, 3.01], [-8.341, 0.003, 3.01], [-8.341, 4.226, 3.01], [-4.17, 0.003, 3.01], [-4.17, 4.226, 3.01], [-2.085, 3.392, 4.214], [-2.085, 0.837, 4.214], [-10.426, 3.392, 4.214], [-10.426, 0.837, 4.214], [-6.256, 3.392, 4.214], [-6.256, 0.837, 4.214], [-10.439, 0.017, 6.641], [-10.38, 4.236, 6.621], [-6.299, -0.01, 6.605], [-6.312, 4.227, 6.596], [-2.032, 0.021, 6.623], [-2.06, 4.249, 6.594], [-4.19, 3.399, 7.696], [-4.176, 0.86, 7.693], [-12.479, 3.414, 7.778], [-8.347, 0.823, 7.854], [0.009, 0.869, 7.887], [-8.334, 3.379, 7.909], [-4.152, 6.826, 10.077], [-4.248, 4.282, 10.057], [0.014, 4.38, 10.142], [-8.291, 6.716, 10.248], [-0.061, 0.163, 10.378], [-8.259, 4.169, 10.32], [-2.114, 3.496, 11.131], [-10.342, 0.953, 11.422], [-6.184, 0.777, 11.422], [-2.24, 0.998, 11.432], [-10.5, 3.629, 11.543], [-6.096, 3.445, 11.664], [-2.703, 5.125, 13.638], [-6.133, 6.24, 13.738], [-8.956, 5.089, 13.81], [-10.171, 1.503, 14.032], [-12.345, 6.086, 14.025], [-4.978, 3.95, 14.024], [-11.133, 3.866, 14.137], [-3.759, 1.694, 14.121], [-0.819, 2.697, 14.454], [-7.235, 2.757, 14.46], [-8.071, 0.459, 15.205], [-1.796, 0.448, 15.332], [-4.147, 6.19, 15.475], [-10.356, 6.151, 15.725], [-5.011, 3.822, 16.575], [-11.232, 3.789, 16.693], [-7.259, 2.612, 17.028], [-0.993, 2.594, 17.041], [-2.069, 4.935, 16.785], [-6.162, 0.277, 16.976], [0.096, 0.255, 17.081], [-8.334, 4.964, 16.864], [-3.278, 1.431, 17.303], [-9.517, 1.422, 17.344], [-4.141, 5.846, 18.144], [-10.405, 5.866, 18.319], [-6.448, 4.776, 18.589], [-0.202, 4.788, 18.627], [-7.342, 2.456, 19.598], [-1.076, 2.454, 19.608], [-4.44, 3.602, 19.772], [-10.717, 3.601, 19.896], [-9.599, 1.266, 19.952], [-3.357, 1.26, 19.889], [-8.498, 5.701, 20.004], [-2.26, 5.705, 19.952], [-5.607, 0.07, 20.182], [-11.867, 0.08, 20.305], [-6.495, 4.522, 21.173], [-0.26, 4.553, 21.237], [-8.8, 3.454, 21.601], [-2.561, 3.449, 21.537], [-9.654, 1.093, 22.555], [-3.438, 1.096, 22.507], [-6.772, 2.259, 22.761], [-0.566, 2.263, 22.788], [-11.944, 6.708, 22.923], [-5.698, 6.71, 22.774]]}}, {"contact_face": "(100)", "contact_strains_percent": [6.0, 1.0], "area_angstrom2": 113.1, "formula": "Cd56Ni40S56Sn60", "electron_barrier_eV": 0.54, "hole_barrier_eV": 1.62, "interface_energy_J_per_m2": 0.8, "k_mesh": [4, 2, 1], "largest_force_eV_per_angstrom": 0.058, "relaxation_settled": true, "thickest_mixed_layer_angstrom": 0.0, "contact_atoms": 100, "contact_atoms_over_3.6_angstrom_from_the_semiconductors": 82, "structure_from_the_learned_potential": {"lattice_angstrom": [[0.0, 6.778, 0.0], [-16.681, 0.0, 0.0], [-7.505, -2.002, 42.705]], "species": ["Sn", "Sn", "Sn", "Sn", "Sn", "Ni", "Ni", "Ni", "Ni", "Ni", "Ni", "Ni", "Ni", "Ni", "Ni", "Sn", "Sn", "Sn", "Sn", "Sn", "Sn", "Sn", "Sn", "Sn", "Sn", "Cd", "S", "S", "Cd", "Cd", "S", "S", "Cd", "S", "Cd", "Cd", "Cd", "S", "S", "S", "Cd", "S", "Cd", "S", "S", "S", "Cd", "Cd", "Cd", "Cd", "S", "Cd", "S", "Cd", "S", "Cd", "S", "Cd", "S", "Cd", "S", "Cd", "S", "Cd", "S", "Cd", "S", "Cd", "S", "Cd", "S", "Cd", "S", "Cd", "S", "Cd", "S", "Cd", "S", "Cd", "S", "Cd", "S", "Cd", "S", "Cd", "S", "Cd", "S", "Cd", "S", "Cd", "S", "Cd", "S", "Cd", "S", "Cd", "S", "Cd", "S", "Cd", "S", "Cd", "S", "Cd", "S", "Cd", "S", "Cd", "S", "Cd", "S", "Cd", "Cd", "Cd", "S", "S", "S", "Cd", "S", "S", "S", "S", "Cd", "Cd", "Cd", "Cd", "S", "Cd", "Cd", "S", "S", "S", "S", "Cd", "Cd", "Sn", "Sn", "Sn", "Sn", "Sn", "Sn", "Sn", "Sn", "Sn", "Sn", "Ni", "Ni", "Ni", "Ni", "Ni", "Ni", "Ni", "Ni", "Ni", "Ni", "Sn", "Sn", "Sn", "Sn", "Sn", "Sn", "Sn", "Sn", "Sn", "Sn", "Ni", "Ni", "Ni", "Ni", "Ni", "Sn", "Sn", "Sn", "Sn", "Sn", "Sn", "Sn", "Sn", "Sn", "Sn", "Ni", "Ni", "Ni", "Ni", "Ni", "Ni", "Ni", "Ni", "Ni", "Ni", "Sn", "Sn", "Sn", "Sn", "Sn", "Sn", "Sn", "Sn", "Sn", "Sn", "Ni", "Ni", "Ni", "Ni", "Ni", "Sn", "Sn", "Sn", "Sn", "Sn"], "cartesian_positions_angstrom": [[-11.325, 3.148, -16.517], [-4.669, 1.812, -16.519], [-1.294, 4.547, -16.542], [-7.93, 5.896, -16.422], [-14.587, 0.497, -16.44], [-2.96, 6.608, -16.147], [-9.73, 1.114, -16.045], [-16.324, 2.523, -16.054], [-12.959, 5.222, -15.959], [-6.222, 3.87, -15.772], [-0.325, 6.736, -15.377], [-3.599, 4.066, -15.345], [-7.03, 1.376, -15.32], [-10.323, 5.313, -15.201], [-13.754, 2.72, -15.208], [-2.009, 2.026, -14.694], [-15.391, 4.756, -14.666], [-5.303, 6.145, -14.577], [-8.567, 3.442, -14.519], [-12.073, 0.655, -14.438], [-8.927, 0.363, -13.79], [-12.122, 4.089, -13.75], [-2.26, 5.758, -13.792], [-15.689, 1.645, -13.708], [-4.958, 2.819, -13.495], [-4.239, 0.047, -11.708], [-16.664, 4.21, -11.62], [-8.319, 4.045, -11.566], [-12.452, 0.224, -11.581], [-16.635, 6.746, -11.362], [-4.294, 4.213, -11.303], [-12.508, 4.362, -11.268], [-8.34, 6.545, -11.095], [-2.123, 0.847, -10.345], [-2.052, 3.42, -10.332], [-14.726, 3.412, -10.229], [-10.338, 3.376, -10.208], [-6.22, 0.75, -10.2], [-14.521, 0.858, -10.206], [-10.439, 0.827, -10.133], [-6.36, 3.306, -10.113], [-2.073, 4.232, -7.896], [-2.089, 0.02, -7.909], [-10.425, 4.213, -7.814], [-14.611, 4.234, -7.831], [-6.274, 4.193, -7.754], [-14.6, 0.012, -7.795], [-6.21, 6.744, -7.767], [-10.455, 6.764, -7.728], [-8.364, 3.363, -6.582], [-8.327, 0.812, -6.623], [-4.125, 3.402, -6.625], [-4.13, 0.839, -6.623], [-16.708, 3.405, -6.621], [-16.706, 0.839, -6.642], [-12.53, 3.41, -6.617], [-12.533, 0.854, -6.594], [-4.17, 0.003, -4.214], [-4.17, 4.226, -4.214], [-16.681, 0.003, -4.214], [-16.681, 4.226, -4.214], [-12.511, 0.003, -4.214], [-12.511, 4.226, -4.214], [-8.341, 0.003, -4.214], [-8.341, 4.226, -4.214], [-6.256, 3.392, -3.01], [-6.256, 0.837, -3.01], [-2.085, 3.392, -3.01], [-2.085, 0.837, -3.01], [-14.596, 3.392, -3.01], [-14.596, 0.837, -3.01], [-10.426, 3.392, -3.01], [-10.426, 0.837, -3.01], [-2.085, 0.003, -0.602], [-2.085, 4.226, -0.602], [-14.596, 0.003, -0.602], [-14.596, 4.226, -0.602], [-10.426, 0.003, -0.602], [-10.426, 4.226, -0.602], [-6.256, 0.003, -0.602], [-6.256, 4.226, -0.602], [-4.17, 3.392, 0.602], [-4.17, 0.837, 0.602], [-16.681, 3.392, 0.602], [-16.681, 0.837, 0.602], [-12.511, 3.392, 0.602], [-12.511, 0.837, 0.602], [-8.341, 3.392, 0.602], [-8.341, 0.837, 0.602], [-16.681, 0.003, 3.01], [-16.681, 4.226, 3.01], [-12.511, 0.003, 3.01], [-12.511, 4.226, 3.01], [-8.341, 0.003, 3.01], [-8.341, 4.226, 3.01], [-4.17, 0.003, 3.01], [-4.17, 4.226, 3.01], [-2.085, 3.392, 4.214], [-2.085, 0.837, 4.214], [-14.596, 3.392, 4.214], [-14.596, 0.837, 4.214], [-10.426, 3.392, 4.214], [-10.426, 0.837, 4.214], [-6.256, 3.392, 4.214], [-6.256, 0.837, 4.214], [-14.601, 0.011, 6.619], [-14.627, 4.223, 6.64], [-10.453, 0.015, 6.617], [-10.438, 4.236, 6.591], [-6.255, -0.031, 6.584], [-6.251, 4.194, 6.627], [-2.049, 0.015, 6.626], [-2.04, 4.228, 6.619], [-8.372, 3.358, 7.739], [-12.514, 3.38, 7.751], [-4.12, 3.349, 7.752], [-4.182, 0.799, 7.78], [-8.338, 0.806, 7.802], [-16.657, 0.839, 7.87], [-0.01, 3.402, 7.92], [-12.519, 0.829, 7.871], [-12.423, 4.24, 10.157], [-4.144, 4.147, 10.168], [-8.413, 4.157, 10.167], [-8.204, 6.696, 10.167], [-4.197, 6.718, 10.173], [-16.674, 0.031, 10.295], [-12.623, 0.011, 10.292], [-0.047, 4.227, 10.359], [-6.267, 3.136, 10.992], [-14.54, 3.376, 11.277], [-10.36, 0.868, 11.324], [-2.149, 0.804, 11.372], [-6.24, 0.646, 11.544], [-14.607, 0.849, 11.62], [-10.434, 3.538, 11.624], [-2.17, 3.364, 11.682], [-2.895, 5.764, 13.603], [-16.608, 1.898, 13.762], [-13.244, 4.519, 13.75], [-10.006, 0.532, 13.793], [-6.489, 3.279, 13.811], [-10.127, 4.047, 14.482], [-6.663, 0.055, 14.614], [-3.326, 2.779, 14.625], [-0.042, 5.459, 14.664], [-13.444, 1.43, 14.697], [-8.392, 2.006, 15.221], [-11.834, 6.209, 15.24], [-15.104, 3.442, 15.385], [-5.05, 4.857, 15.33], [-1.721, 0.698, 15.379], [-9.153, 6.244, 15.955], [-15.776, 0.916, 16.055], [-5.767, 2.243, 16.028], [-12.44, 3.658, 16.058], [-2.457, 4.979, 16.141], [-4.075, 0.261, 16.463], [-7.493, 4.265, 16.48], [-14.141, 5.661, 16.531], [-0.799, 2.953, 16.551], [-10.773, 1.634, 16.538], [-0.933, 6.527, 17.694], [-14.292, 2.484, 17.707], [-7.64, 1.102, 17.628], [-4.288, 3.83, 17.656], [-10.975, 5.217, 17.631], [-5.093, 1.432, 18.473], [-1.757, 4.114, 18.56], [-11.77, 2.812, 18.513], [-8.448, 5.482, 18.463], [-15.103, 0.071, 18.531], [-2.555, 1.694, 19.347], [-15.899, 4.411, 19.362], [-9.22, 3.06, 19.313], [-5.884, 5.783, 19.307], [-12.56, 0.355, 19.341], [-2.767, 5.347, 20.507], [-16.109, 1.277, 20.515], [-9.431, 6.706, 20.46], [-6.086, 2.648, 20.465], [-12.776, 3.999, 20.502], [-4.427, 0.601, 20.973], [-1.086, 3.295, 21.003], [-11.097, 1.962, 20.961], [-7.753, 4.671, 20.947], [-14.438, 6.02, 20.997], [-1.824, 0.804, 21.781], [-15.164, 3.516, 21.778], [-8.485, 2.176, 21.724], [-5.159, 4.883, 21.747], [-11.836, 6.246, 21.745], [-3.491, 2.84, 22.258], [-0.148, 5.536, 22.265], [-10.148, 4.203, 22.227], [-6.819, 0.132, 22.214], [-13.499, 1.489, 22.273], [-3.706, 6.484, 23.408], [-0.362, 2.416, 23.426], [-10.37, 1.084, 23.374], [-7.019, 3.783, 23.379], [-13.717, 5.14, 23.416], [-7.806, 1.353, 24.189], [-4.471, 4.071, 24.252], [-14.492, 2.695, 24.285], [-11.173, 5.434, 24.176], [-1.158, 6.731, 24.236], [-5.283, 1.666, 25.072], [-1.97, 4.321, 25.111], [-11.988, 3.005, 25.074], [-8.627, 5.741, 25.01], [-15.316, 0.312, 25.095]]}, "structure_relaxed_in_r2scan": {"lattice_angstrom": [[0.0, 6.778, 0.0], [-16.681, 0.0, 0.0], [-7.495, -1.971, 42.723]], "species": ["Sn", "Sn", "Sn", "Sn", "Sn", "Ni", "Ni", "Ni", "Ni", "Ni", "Ni", "Ni", "Ni", "Ni", "Ni", "Sn", "Sn", "Sn", "Sn", "Sn", "Sn", "Sn", "Sn", "Sn", "Sn", "Cd", "S", "S", "Cd", "Cd", "S", "S", "Cd", "S", "Cd", "Cd", "Cd", "S", "S", "S", "Cd", "S", "Cd", "S", "S", "S", "Cd", "Cd", "Cd", "Cd", "S", "Cd", "S", "Cd", "S", "Cd", "S", "Cd", "S", "Cd", "S", "Cd", "S", "Cd", "S", "Cd", "S", "Cd", "S", "Cd", "S", "Cd", "S", "Cd", "S", "Cd", "S", "Cd", "S", "Cd", "S", "Cd", "S", "Cd", "S", "Cd", "S", "Cd", "S", "Cd", "S", "Cd", "S", "Cd", "S", "Cd", "S", "Cd", "S", "Cd", "S", "Cd", "S", "Cd", "S", "Cd", "S", "Cd", "S", "Cd", "S", "Cd", "S", "Cd", "Cd", "Cd", "S", "S", "S", "Cd", "S", "S", "S", "S", "Cd", "Cd", "Cd", "Cd", "S", "Cd", "Cd", "S", "S", "S", "S", "Cd", "Cd", "Sn", "Sn", "Sn", "Sn", "Sn", "Sn", "Sn", "Sn", "Sn", "Sn", "Ni", "Ni", "Ni", "Ni", "Ni", "Ni", "Ni", "Ni", "Ni", "Ni", "Sn", "Sn", "Sn", "Sn", "Sn", "Sn", "Sn", "Sn", "Sn", "Sn", "Ni", "Ni", "Ni", "Ni", "Ni", "Sn", "Sn", "Sn", "Sn", "Sn", "Sn", "Sn", "Sn", "Sn", "Sn", "Ni", "Ni", "Ni", "Ni", "Ni", "Ni", "Ni", "Ni", "Ni", "Ni", "Sn", "Sn", "Sn", "Sn", "Sn", "Sn", "Sn", "Sn", "Sn", "Sn", "Ni", "Ni", "Ni", "Ni", "Ni", "Sn", "Sn", "Sn", "Sn", "Sn"], "cartesian_positions_angstrom": [[-11.322, 3.152, -16.541], [-4.664, 1.805, -16.551], [-1.299, 4.528, -16.562], [-7.949, 5.893, -16.419], [-14.594, 0.487, -16.472], [-2.945, 6.622, -16.173], [-9.739, 1.135, -16.064], [-16.339, 2.51, -16.06], [-12.94, 5.232, -16.003], [-6.233, 3.885, -15.848], [-0.317, 6.714, -15.404], [-3.607, 4.064, -15.368], [-7.009, 1.36, -15.318], [-10.339, 5.331, -15.213], [-13.737, 2.688, -15.207], [-2.036, 2.027, -14.706], [-15.365, 4.738, -14.693], [-5.284, 6.162, -14.587], [-8.568, 3.459, -14.51], [-12.086, 0.645, -14.44], [-8.952, 0.405, -13.803], [-12.125, 4.096, -13.763], [-2.275, 5.8, -13.797], [-15.705, 1.628, -13.725], [-5.054, 2.865, -13.551], [-4.227, -0.004, -11.68], [-16.653, 4.22, -11.614], [-8.314, 4.044, -11.543], [-12.433, 0.232, -11.581], [-16.619, 6.756, -11.335], [-4.292, 4.169, -11.284], [-12.51, 4.377, -11.259], [-8.338, 6.555, -11.129], [-2.107, 0.833, -10.306], [-2.04, 3.397, -10.338], [-14.71, 3.42, -10.233], [-10.35, 3.385, -10.213], [-6.213, 0.74, -10.2], [-14.507, 0.868, -10.189], [-10.425, 0.839, -10.113], [-6.355, 3.292, -10.104], [-2.073, 4.222, -7.889], [-2.082, 0.007, -7.895], [-10.425, 4.214, -7.804], [-14.613, 4.235, -7.82], [-6.275, 4.19, -7.744], [-14.59, 0.008, -7.798], [-6.208, 6.736, -7.781], [-10.453, 6.76, -7.735], [-8.367, 3.352, -6.586], [-8.321, 0.809, -6.617], [-4.126, 3.391, -6.631], [-4.133, 0.834, -6.617], [-16.706, 3.395, -6.625], [-16.696, 0.836, -6.63], [-12.529, 3.404, -6.624], [-12.527, 0.855, -6.585], [-4.17, 0.003, -4.214], [-4.17, 4.226, -4.214], [-16.681, 0.003, -4.214], [-16.681, 4.226, -4.214], [-12.511, 0.003, -4.214], [-12.511, 4.226, -4.214], [-8.341, 0.003, -4.214], [-8.341, 4.226, -4.214], [-6.256, 3.392, -3.01], [-6.256, 0.837, -3.01], [-2.085, 3.392, -3.01], [-2.085, 0.837, -3.01], [-14.596, 3.392, -3.01], [-14.596, 0.837, -3.01], [-10.426, 3.392, -3.01], [-10.426, 0.837, -3.01], [-2.085, 0.003, -0.602], [-2.085, 4.226, -0.602], [-14.596, 0.003, -0.602], [-14.596, 4.226, -0.602], [-10.426, 0.003, -0.602], [-10.426, 4.226, -0.602], [-6.256, 0.003, -0.602], [-6.256, 4.226, -0.602], [-4.17, 3.392, 0.602], [-4.17, 0.837, 0.602], [-16.681, 3.392, 0.602], [-16.681, 0.837, 0.602], [-12.511, 3.392, 0.602], [-12.511, 0.837, 0.602], [-8.341, 3.392, 0.602], [-8.341, 0.837, 0.602], [-16.681, 0.003, 3.01], [-16.681, 4.226, 3.01], [-12.511, 0.003, 3.01], [-12.511, 4.226, 3.01], [-8.341, 0.003, 3.01], [-8.341, 4.226, 3.01], [-4.17, 0.003, 3.01], [-4.17, 4.226, 3.01], [-2.085, 3.392, 4.214], [-2.085, 0.837, 4.214], [-14.596, 3.392, 4.214], [-14.596, 0.837, 4.214], [-10.426, 3.392, 4.214], [-10.426, 0.837, 4.214], [-6.256, 3.392, 4.214], [-6.256, 0.837, 4.214], [-14.592, -0.0, 6.624], [-14.621, 4.221, 6.629], [-10.449, 0.008, 6.626], [-10.432, 4.237, 6.581], [-6.254, -0.038, 6.591], [-6.254, 4.194, 6.616], [-2.05, 0.008, 6.632], [-2.037, 4.229, 6.611], [-8.372, 3.353, 7.752], [-12.508, 3.376, 7.75], [-4.122, 3.348, 7.751], [-4.181, 0.805, 7.767], [-8.333, 0.806, 7.794], [-16.652, 0.843, 7.838], [-0.006, 3.398, 7.921], [-12.516, 0.828, 7.863], [-12.404, 4.236, 10.135], [-4.151, 4.173, 10.138], [-8.4, 4.166, 10.155], [-8.203, 6.706, 10.174], [-4.158, 6.742, 10.179], [-16.668, 0.035, 10.274], [-12.594, 0.004, 10.294], [-0.024, 4.239, 10.333], [-6.256, 3.151, 11.019], [-14.519, 3.367, 11.247], [-10.346, 0.857, 11.33], [-2.111, 0.866, 11.325], [-6.216, 0.639, 11.527], [-14.604, 0.85, 11.591], [-10.414, 3.529, 11.632], [-2.174, 3.399, 11.66], [-2.971, 5.672, 13.623], [-16.603, 1.85, 13.786], [-13.242, 4.494, 13.764], [-9.98, 0.49, 13.812], [-6.507, 3.306, 13.831], [-10.139, 4.043, 14.482], [-6.692, 0.081, 14.592], [-3.344, 2.766, 14.646], [-0.086, 5.429, 14.657], [-13.44, 1.412, 14.73], [-8.426, 2.038, 15.22], [-11.823, 6.19, 15.255], [-15.124, 3.449, 15.377], [-5.077, 4.853, 15.362], [-1.728, 0.699, 15.39], [-9.202, 6.231, 16.034], [-15.795, 0.897, 16.09], [-5.782, 2.246, 16.044], [-12.449, 3.629, 16.079], [-2.482, 4.951, 16.165], [-4.091, 0.259, 16.476], [-7.502, 4.28, 16.509], [-14.145, 5.656, 16.537], [-0.804, 2.962, 16.571], [-10.781, 1.627, 16.56], [-0.964, 6.529, 17.712], [-14.319, 2.492, 17.711], [-7.665, 1.124, 17.624], [-4.318, 3.838, 17.682], [-11.022, 5.217, 17.66], [-5.118, 1.436, 18.483], [-1.771, 4.122, 18.569], [-11.79, 2.805, 18.526], [-8.468, 5.49, 18.494], [-15.118, 0.068, 18.541], [-2.546, 1.684, 19.357], [-15.895, 4.388, 19.37], [-9.213, 3.043, 19.317], [-5.876, 5.766, 19.329], [-12.551, 0.343, 19.362], [-2.766, 5.352, 20.513], [-16.114, 1.283, 20.527], [-9.44, 6.721, 20.485], [-6.101, 2.655, 20.478], [-12.785, 4.005, 20.511], [-4.436, 0.6, 20.958], [-1.092, 3.3, 20.992], [-11.095, 1.979, 20.963], [-7.759, 4.682, 20.926], [-14.445, 6.022, 20.979], [-1.829, 0.799, 21.796], [-15.172, 3.523, 21.816], [-8.483, 2.19, 21.755], [-5.158, 4.884, 21.792], [-11.844, 6.251, 21.771], [-3.493, 2.839, 22.249], [-0.153, 5.535, 22.267], [-10.16, 4.204, 22.234], [-6.814, 0.137, 22.217], [-13.504, 1.497, 22.274], [-3.711, 6.501, 23.419], [-0.381, 2.433, 23.422], [-10.385, 1.101, 23.376], [-7.035, 3.8, 23.382], [-13.733, 5.177, 23.419], [-7.792, 1.355, 24.194], [-4.462, 4.071, 24.245], [-14.489, 2.707, 24.297], [-11.169, 5.44, 24.178], [-1.148, 6.746, 24.237], [-5.256, 1.654, 25.089], [-1.932, 4.332, 25.103], [-11.961, 3.024, 25.067], [-8.601, 5.741, 25.004], [-15.305, 0.308, 25.109]]}}, {"contact_face": "(111)", "contact_strains_percent": [2.7, -2.5], "area_angstrom2": 84.8, "formula": "Cd42Ni27S42Sn41", "electron_barrier_eV": 0.35, "hole_barrier_eV": 1.81, "interface_energy_J_per_m2": 0.94, "k_mesh": [4, 2, 1], "largest_force_eV_per_angstrom": 0.045, "relaxation_settled": true, "thickest_mixed_layer_angstrom": 0.0, "contact_atoms": 68, "contact_atoms_over_3.6_angstrom_from_the_semiconductors": 53, "structure_from_the_learned_potential": {"lattice_angstrom": [[0.0, 6.778, 0.0], [-12.511, 0.0, 0.0], [-4.356, -2.17, 40.485]], "species": ["Sn", "Sn", "Ni", "Ni", "Sn", "Sn", "Ni", "Ni", "Ni", "Ni", "Sn", "Sn", "Ni", "Ni", "Sn", "Sn", "Sn", "Sn", "Sn", "Sn", "Ni", "Cd", "Cd", "S", "S", "Cd", "S", "S", "S", "S", "Cd", "Cd", "Cd", "Cd", "S", "Cd", "Cd", "S", "S", "Cd", "S", "Cd", "S", "Cd", "S", "Cd", "S", "Cd", "S", "Cd", "S", "Cd", "S", "Cd", "S", "Cd", "S", "Cd", "S", "Cd", "S", "Cd", "S", "Cd", "S", "Cd", "S", "Cd", "S", "Cd", "S", "Cd", "S", "Cd", "S", "Cd", "S", "Cd", "S", "Cd", "S", "Cd", "S", "Cd", "S", "Cd", "S", "S", "Cd", "Cd", "S", "Cd", "S", "Cd", "Cd", "S", "Cd", "S", "S", "S", "Cd", "S", "S", "Cd", "Cd", "Sn", "Sn", "Sn", "Sn", "Sn", "Sn", "Ni", "Ni", "Sn", "Sn", "Ni", "Ni", "Ni", "Ni", "Sn", "Sn", "Sn", "Ni", "Sn", "Sn", "Ni", "Sn", "Sn", "Sn", "Ni", "Ni", "Ni", "Ni", "Sn", "Sn", "Sn", "Sn", "Sn", "Ni", "Ni", "Sn", "Sn", "Sn", "Sn", "Ni", "Ni", "Ni", "Ni", "Sn", "Sn", "Sn", "Sn"], "cartesian_positions_angstrom": [[-12.484, 4.489, -17.419], [-6.254, 4.524, -17.512], [-3.988, 5.605, -17.677], [-10.345, 5.762, -17.513], [-5.168, 1.241, -17.352], [-11.308, 1.34, -17.132], [-7.407, 2.404, -16.252], [-1.02, 2.361, -16.295], [-8.331, 4.928, -15.926], [-1.917, 5.014, -15.702], [-4.285, 5.934, -15.104], [-10.5, 5.938, -14.812], [-11.576, 1.48, -14.534], [-5.355, 1.613, -14.893], [-3.889, 1.372, -12.926], [-1.342, 7.224, -14.416], [-9.409, 2.772, -14.529], [-7.466, 7.125, -14.411], [-6.323, 3.904, -14.352], [-12.54, 3.832, -14.204], [-8.439, 4.912, -13.439], [-4.037, -0.346, -10.7], [-12.352, 0.252, -11.903], [-4.165, 4.055, -11.419], [-0.123, 4.342, -11.612], [-8.293, 6.817, -11.49], [-8.381, 4.199, -11.383], [-1.815, 0.753, -10.111], [-6.276, 0.771, -10.123], [-10.41, 0.888, -10.372], [-2.064, 3.293, -10.208], [-6.248, 3.342, -10.178], [-10.581, 3.452, -10.357], [-1.98, -0.024, -7.691], [-2.088, 4.201, -7.819], [-6.321, -0.023, -7.696], [-10.439, 0.017, -7.95], [-10.46, 4.237, -7.923], [-6.273, 4.199, -7.786], [-8.406, 3.411, -6.629], [-8.422, 0.847, -6.617], [-4.17, 3.37, -6.604], [-4.153, 0.808, -6.634], [-12.495, 3.418, -6.619], [-12.418, 0.86, -6.59], [-4.17, 0.003, -4.214], [-4.17, 4.226, -4.214], [-12.511, 0.003, -4.214], [-12.511, 4.226, -4.214], [-8.341, 0.003, -4.214], [-8.341, 4.226, -4.214], [-6.256, 3.392, -3.01], [-6.256, 0.837, -3.01], [-2.085, 3.392, -3.01], [-2.085, 0.837, -3.01], [-10.426, 3.392, -3.01], [-10.426, 0.837, -3.01], [-2.085, 0.003, -0.602], [-2.085, 4.226, -0.602], [-10.426, 0.003, -0.602], [-10.426, 4.226, -0.602], [-6.256, 0.003, -0.602], [-6.256, 4.226, -0.602], [-4.17, 3.392, 0.602], [-4.17, 0.837, 0.602], [-12.511, 3.392, 0.602], [-12.511, 0.837, 0.602], [-8.341, 3.392, 0.602], [-8.341, 0.837, 0.602], [-12.511, 0.003, 3.01], [-12.511, 4.226, 3.01], [-8.341, 0.003, 3.01], [-8.341, 4.226, 3.01], [-4.17, 0.003, 3.01], [-4.17, 4.226, 3.01], [-2.085, 3.392, 4.214], [-2.085, 0.837, 4.214], [-10.426, 3.392, 4.214], [-10.426, 0.837, 4.214], [-6.256, 3.392, 4.214], [-6.256, 0.837, 4.214], [-10.457, -0.024, 6.599], [-10.394, 4.199, 6.64], [-6.247, -0.011, 6.591], [-6.284, 4.216, 6.621], [-2.096, -0.002, 6.609], [-2.084, 4.216, 6.63], [-8.347, 0.811, 7.75], [-12.493, 3.372, 7.782], [-4.199, 3.398, 7.784], [-4.18, 0.843, 7.817], [-8.323, 3.363, 7.894], [-0.017, 0.812, 7.845], [-8.249, 6.621, 10.064], [-4.258, 0.036, 10.21], [-4.222, 4.262, 10.192], [-0.026, 6.72, 10.232], [-12.465, 4.184, 10.221], [-8.265, 4.113, 10.334], [-10.327, 0.756, 11.247], [-2.104, 3.426, 11.295], [-6.372, 0.83, 11.424], [-2.121, 0.842, 11.449], [-6.112, 3.421, 11.692], [-10.45, 3.382, 11.581], [-10.077, 0.465, 13.795], [-3.594, 0.54, 13.742], [-8.751, 4.032, 13.995], [-2.549, 4.127, 14.026], [-6.796, 1.455, 14.097], [-0.578, 1.641, 14.231], [-10.958, 2.883, 14.18], [-4.723, 2.828, 14.264], [-5.714, 5.152, 14.442], [-12.025, 5.161, 14.458], [-7.984, 6.215, 15.194], [-1.642, 6.254, 15.312], [-8.948, 1.941, 15.647], [-2.637, 1.973, 15.722], [-11.177, 3.052, 16.719], [-4.889, 2.956, 16.829], [-10.045, 6.619, 16.991], [-5.939, 5.386, 17.078], [-1.818, 4.095, 17.077], [-8.121, 4.144, 17.018], [-12.205, 5.409, 17.077], [-3.683, 6.479, 16.784], [-7.23, 0.948, 17.286], [-0.746, 0.976, 17.395], [-2.924, 2.052, 18.353], [-9.304, 2.122, 18.295], [-10.142, 4.611, 18.687], [-3.854, 4.535, 18.677], [-6.131, 5.486, 19.685], [-12.415, 5.563, 19.667], [-9.425, 7.034, 20.063], [-11.384, 2.484, 19.935], [-5.178, 2.517, 20.145], [-0.962, 1.147, 20.009], [-5.114, 0.738, 18.496], [-3.094, 6.659, 19.988], [-7.363, 7.602, 22.092], [-8.283, 3.579, 20.266], [-2.002, 3.507, 20.35], [-4.163, 4.505, 21.364], [-10.557, 4.51, 21.26], [-11.462, 0.217, 21.638], [-5.037, 0.14, 21.607], [-7.572, 0.748, 25.22], [-1.152, 1.24, 22.643], [-12.542, 4.848, 22.959], [-6.199, 4.77, 22.975]]}, "structure_relaxed_in_r2scan": {"lattice_angstrom": [[0.0, 6.778, 0.0], [-12.511, 0.0, 0.0], [-4.338, -2.034, 40.495]], "species": ["Sn", "Sn", "Ni", "Ni", "Sn", "Sn", "Ni", "Ni", "Ni", "Ni", "Sn", "Sn", "Ni", "Ni", "Sn", "Sn", "Sn", "Sn", "Sn", "Sn", "Ni", "Cd", "Cd", "S", "S", "Cd", "S", "S", "S", "S", "Cd", "Cd", "Cd", "Cd", "S", "Cd", "Cd", "S", "S", "Cd", "S", "Cd", "S", "Cd", "S", "Cd", "S", "Cd", "S", "Cd", "S", "Cd", "S", "Cd", "S", "Cd", "S", "Cd", "S", "Cd", "S", "Cd", "S", "Cd", "S", "Cd", "S", "Cd", "S", "Cd", "S", "Cd", "S", "Cd", "S", "Cd", "S", "Cd", "S", "Cd", "S", "Cd", "S", "Cd", "S", "Cd", "S", "S", "Cd", "Cd", "S", "Cd", "S", "Cd", "Cd", "S", "Cd", "S", "S", "S", "Cd", "S", "S", "Cd", "Cd", "Sn", "Sn", "Sn", "Sn", "Sn", "Sn", "Ni", "Ni", "Sn", "Sn", "Ni", "Ni", "Ni", "Ni", "Sn", "Sn", "Sn", "Ni", "Sn", "Sn", "Ni", "Sn", "Sn", "Sn", "Ni", "Ni", "Ni", "Ni", "Sn", "Sn", "Sn", "Sn", "Sn", "Ni", "Ni", "Sn", "Sn", "Sn", "Sn", "Ni", "Ni", "Ni", "Ni", "Sn", "Sn", "Sn", "Sn"], "cartesian_positions_angstrom": [[-12.479, 4.531, -17.44], [-6.279, 4.517, -17.512], [-4.067, 5.736, -17.675], [-10.324, 5.741, -17.546], [-5.126, 1.359, -17.417], [-11.339, 1.327, -17.182], [-7.356, 2.382, -16.301], [-1.041, 2.392, -16.369], [-8.358, 4.926, -15.936], [-1.978, 5.01, -15.809], [-4.318, 5.938, -15.105], [-10.508, 5.928, -14.847], [-11.568, 1.489, -14.576], [-5.338, 1.597, -14.906], [-3.889, 1.278, -12.91], [-1.306, 7.178, -14.482], [-9.386, 2.778, -14.587], [-7.47, 7.112, -14.462], [-6.324, 3.89, -14.371], [-12.544, 3.844, -14.228], [-8.436, 4.896, -13.439], [-4.008, -0.297, -10.59], [-12.361, 0.228, -11.906], [-4.168, 4.126, -11.377], [-0.128, 4.338, -11.616], [-8.227, 6.83, -11.521], [-8.362, 4.228, -11.373], [-1.759, 0.797, -10.066], [-6.274, 0.805, -10.066], [-10.381, 0.878, -10.403], [-2.074, 3.32, -10.21], [-6.241, 3.368, -10.174], [-10.574, 3.439, -10.397], [-1.968, -0.018, -7.673], [-2.084, 4.215, -7.803], [-6.331, -0.027, -7.667], [-10.44, 0.005, -7.991], [-10.463, 4.227, -7.94], [-6.284, 4.206, -7.761], [-8.419, 3.402, -6.636], [-8.439, 0.844, -6.61], [-4.171, 3.37, -6.611], [-4.15, 0.813, -6.624], [-12.49, 3.413, -6.626], [-12.397, 0.863, -6.583], [-4.17, 0.003, -4.214], [-4.17, 4.226, -4.214], [-12.511, 0.003, -4.214], [-12.511, 4.226, -4.214], [-8.341, 0.003, -4.214], [-8.341, 4.226, -4.214], [-6.256, 3.392, -3.01], [-6.256, 0.837, -3.01], [-2.085, 3.392, -3.01], [-2.085, 0.837, -3.01], [-10.426, 3.392, -3.01], [-10.426, 0.837, -3.01], [-2.085, 0.003, -0.602], [-2.085, 4.226, -0.602], [-10.426, 0.003, -0.602], [-10.426, 4.226, -0.602], [-6.256, 0.003, -0.602], [-6.256, 4.226, -0.602], [-4.17, 3.392, 0.602], [-4.17, 0.837, 0.602], [-12.511, 3.392, 0.602], [-12.511, 0.837, 0.602], [-8.341, 3.392, 0.602], [-8.341, 0.837, 0.602], [-12.511, 0.003, 3.01], [-12.511, 4.226, 3.01], [-8.341, 0.003, 3.01], [-8.341, 4.226, 3.01], [-4.17, 0.003, 3.01], [-4.17, 4.226, 3.01], [-2.085, 3.392, 4.214], [-2.085, 0.837, 4.214], [-10.426, 3.392, 4.214], [-10.426, 0.837, 4.214], [-6.256, 3.392, 4.214], [-6.256, 0.837, 4.214], [-10.458, -0.029, 6.605], [-10.393, 4.199, 6.639], [-6.248, -0.014, 6.594], [-6.274, 4.222, 6.611], [-2.082, -0.007, 6.615], [-2.065, 4.217, 6.627], [-8.348, 0.821, 7.737], [-12.484, 3.368, 7.814], [-4.186, 3.404, 7.782], [-4.176, 0.853, 7.791], [-8.313, 3.368, 7.894], [-0.011, 0.812, 7.853], [-8.262, 6.656, 10.07], [-4.242, 0.053, 10.191], [-4.185, 4.285, 10.166], [-0.024, 6.726, 10.256], [-12.431, 4.186, 10.237], [-8.221, 4.145, 10.31], [-10.325, 0.786, 11.255], [-2.081, 3.451, 11.333], [-6.36, 0.88, 11.379], [-2.124, 0.855, 11.438], [-6.067, 3.459, 11.697], [-10.378, 3.394, 11.571], [-10.11, 0.412, 13.81], [-3.624, 0.495, 13.762], [-8.822, 4.014, 14.043], [-2.594, 4.081, 14.04], [-6.805, 1.391, 14.074], [-0.618, 1.573, 14.229], [-11.011, 2.83, 14.174], [-4.775, 2.807, 14.266], [-5.74, 5.152, 14.418], [-12.059, 5.131, 14.447], [-8.016, 6.168, 15.19], [-1.688, 6.206, 15.326], [-8.951, 1.908, 15.622], [-2.685, 1.943, 15.719], [-11.201, 2.967, 16.729], [-4.918, 2.928, 16.844], [-10.064, 6.54, 16.958], [-5.966, 5.349, 17.049], [-1.85, 4.07, 17.058], [-8.126, 4.064, 17.019], [-12.231, 5.362, 17.067], [-3.712, 6.469, 16.834], [-7.222, 0.899, 17.256], [-0.748, 0.953, 17.396], [-2.92, 2.028, 18.354], [-9.293, 1.974, 18.342], [-10.19, 4.458, 18.636], [-3.901, 4.52, 18.689], [-6.204, 5.525, 19.692], [-12.404, 5.519, 19.68], [-9.29, 6.666, 19.963], [-11.31, 2.387, 19.971], [-5.167, 2.604, 20.136], [-0.969, 1.154, 20.018], [-5.148, 0.752, 18.561], [-3.111, 6.673, 20.006], [-7.339, 8.14, 22.522], [-8.278, 3.491, 20.238], [-2.003, 3.547, 20.322], [-4.172, 4.63, 21.36], [-10.479, 4.559, 21.24], [-11.45, 0.283, 21.56], [-5.168, 0.331, 21.534], [-7.446, 0.907, 25.514], [-1.135, 1.306, 22.664], [-12.504, 4.968, 22.936], [-6.244, 4.991, 22.918]]}}], "notes_on_the_results": {"notes": ["the search could add or remove atoms at the chemical potentials given, as if from a reservoir, and the interface energy includes what that gained; had the two crystals been their only source, with pure elements left over, the same cells would give 0.92 J/m², or less if those elements reacted in turn", "the calculated gap is 0.2 to 0.4 eV narrower than the measured one"]}, "run_times": ["structure search with the learned potential PET-MAD, 5 runs (151 to 212 atoms): 467 to 1,012 s each on 16 vCPUs (AMD EPYC, Intel Xeon).", "r²SCAN relaxation in our DFT code, 2 runs (151 to 152 atoms): 319 to 508 s each on 16 vCPUs (AMD EPYC, Intel Xeon).", "r²SCAN single point in our DFT code (151 atoms): 867 s on 16 vCPUs (AMD EPYC).", "r²SCAN relaxation in our DFT code (212 atoms): 334 s on 60 vCPUs (AMD EPYC).", "r²SCAN single point in our DFT code (212 atoms): 248 s on 60 vCPUs (Intel Xeon).", "r²SCAN single point in our DFT code (152 atoms): 297 s on 16 vCPUs (Intel Xeon)."]}